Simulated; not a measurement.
{"formula": "HoTl", "space_group": "Pm-3m", "property": "shifts of the vibrations at Γ with pressure", "method": {"name": "harmonic modes at Γ, from force constants by perturbation theory in r²SCAN, in cells with 2% less and more volume, with the shape and atoms relaxed", "program": "Our DFT code, with our own scripts for the modes and their slopes", "known_error": "In our only test on a metal, Sb, the slope was nearly twice the measured one, while in 14 insulators without moments, half of 62 measured slopes, all under 10 cm⁻¹ per GPa, were met within 0.4."}, "notes": ["A Grüneisen parameter is −d ln ν/d ln V, and a slope is that times the frequency over the bulk modulus, both at zero pressure and 0 K.", "In our tests, two codes' Grüneisen parameters differed by up to 0.15 for lines above 170 cm⁻¹, and mostly by up to 0.4 for those from 90 to 150, and none under 90 was compared. For a line near 90 cm⁻¹ that pressure softens fast, they were −5.9 and −4.4.", "In our tests on 20 non-magnetic metals in r²SCAN, 1.5 times the k-points along each axis changed the highest line's Grüneisen parameter by 3% or less in 18, and by 10 and 14% in the other two.", "The k-points can move a metal's low modes far: in our tests a denser mesh raised one by half in one metal, and made a large imaginary one real in another.", "The vibrations are calculated without spin–orbit coupling, which can shift them with such heavy atoms.", "Our tests of these vibrations against measurement had no crystal with a partly filled 4f shell in the core.", "The remaining notes are on the crystal's structure and ground state.", "A real form can lie above another if it is made at high pressure or temperature. DFT can also misrank two forms, as r²SCAN puts rutile above anatase, and hcp Co above bcc.", "Ho is calculated as trivalent, with its 4f electrons held in the core, so their moment and levels are left out. Its PAW file is pslibrary's, regenerated with an added f projector that was set by agreement with VASP.", "The ground state's values with spin–orbit coupling are our DFT code's without it, plus the changes that VASP finds in r²SCAN, since our DFT code can't add it with our PAW files that hold 4f electrons in the core."], "caution": "Some of these results are doubtful; see the notes after them.", "values": {"highest_mode_slope_cm-1_per_GPa": 2.9, "highest_mode_gruneisen_parameter": 2.2, "least_gruneisen_parameter_of_modes_from_50_cm-1": 2.2, "modes": [{"frequency_cm-1": 81, "symmetry": "T1u", "allowed_in": "infrared", "gruneisen_parameter": 2.2, "slope_cm-1_per_GPa": 2.9, "kinetic_energy_and_motion": "Ho 55%, Tl 45%"}], "bulk_modulus_GPa": 64}, "structure": {"cell": {"a": 3.75}, "sites": [["Ho", "1a", 0, 0, 0], ["Tl", "1b", 0.5, 0.5, 0.5]], "relaxed_in": "r²SCAN", "starting_structure": "a measured one from the Crystallography Open Database"}, "ground_state": {"method": "r²SCAN", "program": "our DFT code", "energy_above_hull_meV_per_atom": 18, "magnetic_order_without_4f_moments": "none"}, "notes_on_the_results": {"notes": ["If it's really a metal, free electrons largely hide the infrared lines.", "A separate calculation of its harmonic spectrum, by frozen waves, found no imaginary mode at its own wavevectors.", "The remaining notes are on the crystal's structure and ground state.", "The crystal lies 18 meV per atom above another structure of this formula, one built by analogy with a form of HoGa, in space group Cmcm."]}, "run_times": {"this_property": ["Our DFT code, r²SCAN relaxation in a fixed cell, 3 runs (2 atoms, 4,000 k-points, 1 step): 12 to 13 s each on 4 vCPUs (Intel Xeon), summing to 38 s.", "Our DFT code, r²SCAN DFPT Γ-point phonons with their ground state, 3 runs (2 atoms, 4,000 k-points): 24 to 34 s each on 16 vCPUs (Intel Xeon), summing to 91 s.", "Together these used 27 vCPU-minutes."]}}